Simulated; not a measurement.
{"formula": "Li3MnSbO6", "space_group": "C2", "property": "Mössbauer parameters", "of": {"nucleus": "121Sb"}, "method": {"name": "r²SCAN", "program": "dft", "known_error": "In our tests its isomer shifts missed 16 measured ones by 0.5 mm/s on average, and its quadrupole couplings missed 83 measured ones of various elements, three of them Sb's, by 10% in the median."}, "notes": ["The parameters are for atoms at rest. Velocities are for the γ ray of 37.13 keV. They are calculated without the U, on the structure and in the magnetic order that r²SCAN+U gave. The coupling is eQVzz, for the ground level's tabulated quadrupole moment Q of −543 mb (Stone, IAEA, INDC(NDS)-0833, 2021).", "The hyperfine field rests on the calculated magnetic order, leaves out its orbital and dipolar parts, and isn't given as a value. At Sb in Pd₂MnSb it was 15% too large (Phys. Rev. C 13, OSTI 7362589).", "The isomer shift is against InSb, from the density at the nucleus by a straight line that is fitted to the measured shifts of 16 sites. In our tests that line put InSb itself at +0.47 mm/s, and not at zero. How well it ranks similar crystals hasn't been tested.", "Spin–orbit coupling is left out, which can move the gradients at and beside Sb. In our tests it moved some heavy elements' by next to nothing, and Bi's in Bi₂Se₃ by over half.", "The gradients are those of the magnetic state, whose order, uneven filling of the orbitals or slight distortion can give a site a gradient or an asymmetry that the structure's symmetry forbids.", "The remaining notes are on the crystal's structure and ground state.", "In our tests on oxides, the gap in r²SCAN with a U missed measured ones by 0.5 eV on average, and was about as often too wide as too narrow.", "r²SCAN+U can choose the wrong magnetic order, or give one to a crystal that really has none."], "caution": "The crystal's structure or ground state is in some doubt; see the notes after the results.", "values": {"sites": {"Sb": {"isomer_shift_mm_per_s": 7.64, "quadrupole_coupling_mm_per_s": -2.88, "Vzz_1e21_V_per_m2": 6.56, "asymmetry": 0.72, "Vzz_axis": "at 78° to its shortest bond (to O)", "contact_hyperfine_field_T": null}}}, "structure": {"cell": {"a": 5.148, "b": 8.737, "c": 5.245, "beta": 111.95}, "sites": [["Li", "2a", 0, 0, 0], ["Li", "2a", 0, 0.3731, 0], ["Li", "2b", 0, 0.848, 0.5], ["Mn", "2b", 0, 0.5212, 0.5], ["Sb", "2b", 0, 0.1844, 0.5], ["O", "4c", 0.2136, 0.3611, 0.7262], ["O", "4c", 0.2373, 0.5222, 0.2892], ["O", "4c", 0.2396, 0.1722, 0.282]], "relaxed_in": "r²SCAN+U (U = 1.7 eV on Mn)", "starting_structure": "a calculated one from the Open Quantum Materials Database"}, "ground_state": {"method": "r²SCAN+U", "program": "dft", "energy_above_hull_meV_per_atom": 46, "magnetic_order": "antiferromagnetic"}, "notes_on_the_results": {"notes": ["At Sb the calculation gives a contact hyperfine field of size 10.6 T.", "By Löwdin's projections, Sb's valence shell holds 1.00 s and 1.81 p electrons, of which the p orbital along the axis of Vzz holds 0.59 electrons, and the two across it 0.61 each on average. These counts move charge from anions to cations, so they compare only between sites with like neighbours, and to about 0.03 electron. In our tests an imbalance of under 0.2 electron followed the gradient poorly. In a few test crystals an s electron was worth about −19 mm/s of shift, and a p electron +1.", "The remaining notes are on the crystal's structure and ground state.", "Another structure of this formula, one from OQMD in space group C2 too but with its atoms arranged differently, lies 6 meV per atom below the crystal."]}, "run_times": {"this_property": ["r²SCAN single point (22 atoms, 48 k-points, spin-polarised): 29 s on 4 vCPUs (Intel Xeon).", "r²SCAN single point (22 atoms, 180 k-points, spin-polarised): 21 s on 16 vCPUs (Intel Xeon).", "r²SCAN single point with electric field gradients (22 atoms, 180 k-points, spin-polarised): 18 s on 16 vCPUs (Intel Xeon).", "r²SCAN single point (22 atoms, 180 k-points, spin-polarised): 29 s on 16 vCPUs (Intel Xeon).", "Together these used 20 vCPU-minutes."]}}